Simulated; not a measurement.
{"formula": "SrCaO2", "space_group": "I4_1/amd", "property": "point defect", "of": {"defect": "Li on Sr's site"}, "method": {"name": "HSE06 supercell at one k-point, with the atoms held where r²SCAN left them after a search in PBEsol, and corrected for its size", "program": "VASP 6.6.1, with our DFT code for the band gap and the permittivities, and pydefect 0.10.1 for the correction", "known_error": "Only two deep acceptors' levels were checked, which were 0.06 and 0.13 eV deeper than measured; it binds localised holes less deeply than our study in r²SCAN, by up to 2 eV in the widest gaps."}, "notes": ["Charges from +1 to −1 were calculated, in a supercell of 64 atoms whose images lie 10.0 Å apart. There, at one mean-value k-point, away from Γ, VASP relaxed eleven defect structures with PBEsol, and then, with r²SCAN, the best at each charge that the defect held. A relaxation stops, often at its first step in the second functional, once it is predicted to gain under 4 meV more in the first or 8 meV in the second, and that gain is counted. One that runs out of steps may have up to 50 meV left. The size correction (after Kumagai and Oba) uses a static permittivity of 16 to 22 by axis.", "This Li has no valence electron left to give once the defect's charge is −1, so at +1 the further holes are on the host's atoms. Only the nearest neighbours are listed, so longer bonds may be left out.", "The remaining notes are on the crystal's structure and ground state.", "The gap in r²SCAN is typically 20 to 30% too narrow, by our tests."], "caution": "Some of these results are doubtful; see the notes after them.", "structure": {"origin_choice": 2, "cell": {"a": 5, "c": 9.926}, "sites": [["Sr", "4a", 0, 0.75, 0.125], ["Ca", "4b", 0, 0.25, 0.375], ["O", "8e", 0, 0.25, 0.1351]], "relaxed_in": "r²SCAN", "starting_structure": "a calculated one from the Alexandria database"}, "values": {"host_band_gap_eV": 5.02, "stable_charges": null, "transition_levels": [{"charges": "+1/0", "above_valence_band_eV": null, "below_conduction_band_eV": null}, {"charges": "0/-1", "above_valence_band_eV": null, "below_conduction_band_eV": null}]}, "ground_state": {"method": "r²SCAN", "program": "our DFT code", "energy_above_hull_meV_per_atom": 35, "magnetic_order": "none"}, "notes_on_the_results": {"notes": ["VASP then ran HSE06 on three of the defect's structures and on the perfect cell, with the atoms held. Those are the states that were stable in r²SCAN or might become so, and the hybrid hasn't tested any other charge. The valence-band top is the perfect cell's highest level, moved by r²SCAN's step from its k-point to the true top, and the gap of 5.0 eV is HSE06's by our DFT code.", "As the Fermi level rises through the gap, the defect's charge seems to go from +1 to 0, then −1. (+1/0) isn't settled: at a charge of 0, the study in r²SCAN, with self-interaction taken out, traps its hole, and the hybrid binds it less than that study does, and by under 0.6 eV if at all, on a structure from that study. The charge of +1 may not be stable at all, since the state at a charge of 0 may lie lower. (0/−1) isn't settled: at a charge of 0, the study in r²SCAN, with self-interaction taken out, traps its hole, and the hybrid binds it less than that study does, and by under 0.6 eV if at all, on a structure from that study. Whatever that state's energy, the charges +1 and −1 cross 0.48 eV above the valence-band top and 4.53 eV below the conduction-band bottom, so the acceptor level is at least that deep.", "Counting from the valence-band top, the study from r²SCAN's energies, in the same gap, has (0/−1) at 0.95 eV. That study's energy at a charge of 0 isn't plain r²SCAN's, whose self-interaction tends to spread a carrier. The trapped hole's energy is taken from its orbital, as calculated in the same structure without that carrier.", "At a charge of −1, it has 4 O at 2.12 to 2.68 Å, where Sr had 6 O at 2.50 to 2.58 Å (of which 2 O are now 2.84 to 2.87 Å away), and lies 0.4 Å off the site. At a charge of +1, it has 6 O at 2.02 to 2.74 Å, where Sr had 6 O at 2.50 to 2.58 Å, and lies 0.3 Å off the site, and 2 O atoms have moved 1.0 Å towards the defect's site, and two O have formed a bond of 1.55 Å.", "At a charge of +1, HSE06 leaves a force of 0.7 eV/Å, net of any in the perfect cell, on an atom, so that state might gain up to some tenths of an eV by relaxing. With self-interaction taken out, the study in r²SCAN traps a hole 0.95 eV from the valence-band top, at a charge of 0. Methods can differ by half an eV or more on such a carrier, even on one structure.", "These further numbers aren't settled. A state at a charge of 0 isn't counted, since a carrier is bound less than in r²SCAN with its self-interaction taken out. If it is counted, then by HSE06's own states, at +1, 0 and −1, (+1/0) lies 0.46 eV above the valence-band top, and (0/−1) lies 0.51 eV above the valence-band top.", "No starting structure put a second hole into the first one's distortion, so a state with two may lie lower than any here, which would deepen its level or add one.", "HSE06 often makes so wide a gap too narrow, by a few tenths of an eV or, in the widest, by over 2 eV, so levels may lie further from one edge or both than is given, and one just inside the true gap may be missed.", "The remaining notes are on the crystal's structure and ground state.", "Another structure of this formula, one from Alexandria in space group R-3m, lies 6 meV per atom below the crystal."]}, "run_times": {"this_property": ["Our DFT code, r²SCAN single point (8 atoms, 75 k-points): 4 s on 4 vCPUs (AMD EPYC).", "Our DFT code, HSE06 single point with band energies (8 atoms, 75 k-points, bands at 1 k-point): 17 s on 16 vCPUs (AMD EPYC).", "Our DFT code, r²SCAN single point with band energies (8 atoms, 147 k-points, bands at 4 k-points): 5 s on 4 vCPUs (AMD EPYC).", "Our DFT code, r²SCAN DFPT Γ-point phonons, permittivity and Born charges with their ground state (8 atoms, 75 k-points, further k-points of its own for the field's response): 26 s on 4 vCPUs (AMD EPYC).", "pydefect, finite-size charge corrections, 21 runs: 2 to 4 s each on 4 vCPUs (AMD EPYC), summing to 57 s.", "Its runs, timed or not, include those on the perfect crystal, and the semilocal search for the defect's structures."]}}